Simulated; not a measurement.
{"formula": "Cd2GeSe4", "space_group": "I-4", "property": "band gap", "method": {"name": "HSE06, without phonons or spin–orbit coupling, but for the values that name the coupling", "program": "dft", "known_error": "In our tests on 150 semiconductors to which it gave 1 to 4 eV, HSE06 missed the measured gap by 0.3 eV on average, and was up to about 1 eV too narrow in ionic ones."}, "notes": ["The change that spin–orbit coupling makes to the gap is from HSE06 made self-consistent with it.", "In our tests on 16 gaps under 4 eV, HSE06 with the coupling was 0.2 eV narrower than measured on average, and it can be 1 eV narrower in an ionic crystal."], "structure": {"cell": {"a": 5.717, "c": 11.315}, "sites": [["Cd", "2a", 0, 0, 0], ["Cd", "2c", 0, 0.5, 0.25], ["Ge", "2b", 0, 0, 0.5], ["Se", "8g", 0.1958, 0.2581, 0.6311]], "relaxed_in": "r²SCAN+rVV10", "starting_structure": "a calculated one from the Open Quantum Materials Database"}, "values": {"band_gap_eV": 1.91, "gap_type": "direct", "valence_top_at": "Γ", "conduction_bottom_at": "Γ", "least_direct_gap_eV": 1.91, "band_gap_with_spin_orbit_eV": 1.78, "least_direct_gap_with_spin_orbit_eV": 1.78}, "ground_state": {"method": "r²SCAN+rVV10", "program": "dft", "energy_above_hull_meV_per_atom": 0, "band_gap_eV": 1.42, "magnetic_order": "none"}, "notes_on_the_results": {"notes": ["The remaining notes are on the crystal's structure and ground state.", "An estimate puts this formula's other structure higher. It rests on a stored DFT result in the DFT code's r²SCAN, shifted by a fit to the scale of the DFT code's r²SCAN+rVV10. Only the shift depends on a structure that a learned potential relaxed."]}, "run_times": {"this_property": ["HSE06 single point with band energies (7 atoms, 75 k-points, bands at 4 k-points): 19 s on 16 vCPUs (AMD EPYC).", "r²SCAN+SOC single point with band energies (7 atoms, 32 k-points, with a search for the band edges over many further k-points): 12 s on 16 vCPUs (Intel Xeon).", "HSE06+SOC single point (7 atoms, 75 k-points): 2.8 min on 16 vCPUs (Intel Xeon).", "r²SCAN single point, 2 runs (7 atoms): 8 s (4×4×4 k-mesh) and 16 s (200 k-points) on 4 vCPUs (Intel Xeon).", "r²SCAN single point with band energies, 2 runs (7 atoms, 4×4×4 k-mesh): 11 s (bands at 18 k-points) and 19 s (bands at 62 k-points) on 4 vCPUs (Intel Xeon).", "Together these used 57 vCPU-minutes."]}}